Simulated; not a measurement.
{"formula": "CsNaOs2O8", "space_group": "P-3m1", "property": "band gap", "method": {"name": "HSE06, without phonons or spin–orbit coupling", "program": "dft", "known_error": "In our one test on a magnet of a 4d or 5d metal HSE06's gap was about 2 eV wider than the measured one, and in 44 magnetic insulators of 3d metals it missed by 0.7 eV on average."}, "notes": ["Whether the gap is direct is judged in the zone of the magnetic cell, which is twice as large as the crystal's primitive cell and folds its bands.", "Spin–orbit coupling, which is left out, may change this gap.", "An atomic sphere holds only a third to three quarters of a 4d or 5d ion's spin.", "The remaining notes are on the crystal's structure and ground state.", "The magnetic orders were compared without spin–orbit coupling, which is strong on Os, and can change which is lowest.", "r²SCAN can choose the wrong magnetic order, or give one to a crystal that really has none."], "caution": "Some of these results are doubtful; see the notes after them.", "values": {"band_gap_eV": 1.55, "gap_type": "direct", "least_direct_gap_eV": 1.55, "band_gap_with_spin_orbit_eV": null, "sizes_of_the_largest_moments_within_atomic_spheres_μB": {"Os": 0.32, "O": 0.11}}, "structure": {"cell": {"a": 6.025, "c": 8.108}, "sites": [["Cs", "1a", 0, 0, 0], ["Na", "1b", 0, 0, 0.5], ["Os", "2d", "1/3", "2/3", 0.2513], ["O", "2d", "1/3", "2/3", 0.0362], ["O", "6i", 0.175, 0.825, 0.3182]], "relaxed_in": "r²SCAN", "starting_structure": "a calculated one from the Alexandria database"}, "ground_state": {"method": "r²SCAN", "program": "dft", "energy_above_hull_meV_per_atom": 35, "band_gap_eV": 0.23, "band_gap_with_spin_orbit_eV": 0.23, "magnetic_order": "antiferromagnetic", "kind_of_order_is_decided_in_this_method": false}, "notes_on_the_results": {"notes": ["HSE06 can hold up moments and open a false gap in a compound of a 4d or 5d metal that is really a metal, as many ruthenates and molybdates are.", "HSE06 with spin–orbit coupling isn't set up here for magnets. The change that the coupling makes in r²SCAN would leave a gap of 1.55 eV, but what it does to this partly filled shell there needn't hold in HSE06.", "The remaining notes are on the crystal's structure and ground state.", "The magnetic order is undecided, since the lowest states are too close to rank with confidence.", "In its magnetic order, a distortion strains the crystal by up to 1.0% and shifts atoms by up to 0.08 Å, which is averaged out in the structure that is given."]}, "run_times": {"this_property": ["HSE06 single point with band energies, 2 runs (24 atoms, 16 k-points, spin-polarised): 71 s (bands at 10 k-points) and 1.7 min (bands at 6 k-points) on 16 vCPUs (Intel Xeon)."]}}